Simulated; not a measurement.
{"formula": "Y6Zn23C", "space_group": "Fm-3m", "property": "electric field gradients and quadrupole couplings", "method": {"name": "r²SCAN", "program": "dft", "known_error": "In our tests on 74 crystals, 83 quadrupole couplings of various elements lay typically 10% from the measured ones, and within 25% four times in five, though small ones can be far off."}, "notes": ["The gradients are for atoms at rest. Vzz is the tensor's principal value of largest size. A coupling is the size of eQVzz/h, for the isotope's tabulated quadrupole moment Q (Stone, IAEA, INDC(NDS)-0833, 2021). A site's number counts its element's sites in the structure's order."], "caution": "Some of these results are doubtful; see the notes after them.", "structure": {"cell": {"a": 12.544}, "sites": [["Y", "24e", 0.3027, 0, 0], ["Zn", "4a", 0, 0, 0], ["Zn", "24d", 0, 0.25, 0.25], ["Zn", "32f", 0.1229, 0.1229, 0.1229], ["Zn", "32f", 0.3266, 0.3266, 0.3266], ["C", "4b", 0.5, 0.5, 0.5]], "relaxed_in": "r²SCAN", "starting_structure": "a guess, made by putting other elements into another crystal's structure, and relaxing or resizing it with learned potentials"}, "values": {"sites": {"Y": {"Vzz_1e21_V_per_m2": -0.55, "asymmetry": 0.0}, "Zn1": {"Vzz_1e21_V_per_m2": 0.0}, "Zn2": {"Vzz_1e21_V_per_m2": -2.96, "asymmetry": 0.81, "Vzz_axis": "along ⟨110⟩", "isotope": "67Zn", "quadrupole_coupling_size_MHz": 8.73, "highest_NQR_line_MHz": 2.38}, "Zn3": {"Vzz_1e21_V_per_m2": -0.66, "asymmetry": 0.0, "Vzz_axis": "along ⟨111⟩ (towards a neighbouring Zn)", "isotope": "67Zn", "quadrupole_coupling_size_MHz": 1.95, "highest_NQR_line_MHz": 0.586}, "Zn4": {"Vzz_1e21_V_per_m2": -1.17, "asymmetry": 0.0, "Vzz_axis": "along ⟨111⟩", "isotope": "67Zn", "quadrupole_coupling_size_MHz": 3.44, "highest_NQR_line_MHz": 1.03}, "C": {"Vzz_1e21_V_per_m2": 0.0}}}, "ground_state": {"method": "r²SCAN", "program": "dft", "energy_above_hull_meV_per_atom": 0, "magnetic_order": "none"}, "notes_on_the_results": {"notes": ["At Zn4, a coarser mesh of k-points changes the gradient by 9%.", "At Y, a coarser mesh of k-points may change the gradient by up to a quarter, or by 0.04 × 10²¹ V/m² where it is small.", "Where the asymmetry is near 1, Vzz's sign and axis say little."]}, "run_times": {"this_property": ["r²SCAN single point with electric field gradients (30 atoms, 6×6×6 k-mesh): 28 s on 16 vCPUs (Intel Xeon).", "r²SCAN single point with electric field gradients (30 atoms, 5×5×5 k-mesh): 46 s on 4 vCPUs (Intel Xeon).", "Together these used 11 vCPU-minutes."]}}